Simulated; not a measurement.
{"formula": "Nb3Mn8Zn", "space_group": "Cm", "property": "Bader charges", "method": {"name": "r²SCAN, with Bader's analysis of the density", "program": "our DFT code", "known_error": "In our tests on over 100 crystals, our DFT code's and VASP's mean charges of an element differed by 0.01 e in the median, and by about 0.3 e at most, in perchlorates, where our DFT code's match a calculation with all the electrons."}, "notes": ["Sites are numbered by element in the order of the structure's list, and are given only where an element's atoms differ by 0.05 e or more.", "A Bader charge is not an oxidation state: in a salt it's usually smaller, and in an alloy it also counts how the atoms share the space.", "Our own script averages the atoms' charges, and gives any maximum of the density on a bond between two like atoms of a non-metal or metalloid to those atoms.", "Electrons between the atoms, as in an electride, count as an atom's unless the density has a maximum there.", "The remaining notes are on the crystal's structure and ground state.", "r²SCAN can give a metal moments that are too large, or that the real one lacks, and can choose the wrong order.", "r²SCAN's large moments on Mn made several metals' volumes over 5% too large in our tests."], "caution": "The crystal's structure or ground state is in some doubt; see the notes after the results.", "values": {"mean_charges_e": {"Nb": 0.68, "Mn": -0.24, "Zn": -0.1}, "charges_of_unlike_sites_e": {"Mn1": -0.27, "Mn2": -0.17, "Mn3": -0.28, "Mn4": -0.23, "Mn5": -0.21, "Mn6": -0.28}, "mean_basin_volumes_Å3": {"Nb": 16.3, "Mn": 13.7, "Zn": 14.8}}, "structure": {"cell": {"a": 8.385, "b": 5.074, "c": 8.566, "beta": 108.18}, "sites": [["Nb", "2a", 0, 0, 0], ["Nb", "2a", 0.1225, 0, 0.3756], ["Nb", "2a", 0.4931, 0, 0.5043], ["Mn", "2a", 0.0402, 0, 0.681], ["Mn", "2a", 0.3085, 0, 0.9332], ["Mn", "2a", 0.5429, 0, 0.1838], ["Mn", "2a", 0.7994, 0, 0.4354], ["Mn", "4b", 0.2944, 0.2493, 0.6924], ["Mn", "4b", 0.2963, 0.2511, 0.1895], ["Zn", "2a", 0.6207, 0, 0.8794]], "relaxed_in": "r²SCAN", "starting_structure": "a calculated one from the Alexandria database"}, "ground_state": {"method": "r²SCAN", "program": "our DFT code", "energy_above_hull_meV_per_atom": 104, "magnetic_order": "ferrimagnetic", "kind_of_order_is_decided_in_this_method": false}, "notes_on_the_results": {"notes": ["The remaining notes are on the crystal's structure and ground state.", "The crystal's relaxation began in space group R3m with 12 atoms in the primitive cell, and didn't keep that symmetry.", "The magnetic order is undecided, since the lowest states are too close to rank with confidence."]}, "run_times": {"this_property": ["Our DFT code, r²SCAN single point with Bader charges (12 atoms, 500 k-points, spin-polarised): 3.6 min on 16 vCPUs (Intel Xeon)."]}}